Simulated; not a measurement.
{"reaction": "Rh(thd)(CO)2 → Rh(thd)(CO) + CO", "what": "Loss of CO from dicarbonyl(2,2,6,6-tetramethyl-3,5-heptanedionato)rhodium as a neutral molecule, in the gas", "ligands": {"thd": "2,2,6,6-tetramethyl-3,5-heptanedionato", "CO": "carbonyl"}, "about": "Each species is calculated as one uncharged molecule in vacuum, in its lowest form found, whatever its form in a real solid, liquid or vapour. Molecules are chosen to fill series, and some have never been made.", "series": ["Loss of CO from Rh(CO)2Z as a neutral molecule, in the gas"], "method": {"program": "The DFT code, in Gaussian basis sets, with all electrons and scalar relativity (X2C).", "structures": "Shapes, conformers and spins were searched with the learned potential OrbMol-v2. The lowest few of each spin were then relaxed in PBE0-D3(BJ), which also gave the harmonic vibrations. That used x2c-TZVPPall on C and H, and the energies' basis on other atoms.", "energies": "Single points on those structures, each with a search for lower electronic states, in x2c-TZVPPall (quadruple zeta from K on) with added diffuse functions, and with no counterpoise correction. Open shells are unrestricted, and so is a singlet where that lowers it. Each species has the spin that is lowest in ωB97M-V, which is the main method. ωB97M(2) is a double hybrid. Its second-order term can fail badly for a partly filled d shell, above all in the first row.", "CCSD(T)": "On restricted Hartree–Fock orbitals, in x2c-TZVPPall, plus MP2's change on going to x2c-QZVPPall with added diffuse functions. Hf to Hg instead have cc-pwCVTZ-PP and cc-pwCVQZ-PP, with core potentials. The valence is correlated, with any shells just under it, and the rest is frozen. It isn't extrapolated to a complete basis.", "thermal_terms": "An ideal gas at 1 bar, of rigid rotors with PBE0-D3(BJ)'s unscaled harmonic vibrations. The entropy of modes under about 100 cm⁻¹ is damped by Grimme's formula. Only one conformer counts, so entropies and free energies of floppy molecules are rough. All the methods share these terms, and the spin–orbit shift.", "charges_and_bond_orders": "Intrinsic charges and spin populations come from the DFT code's own form of intrinsic atomic orbitals, and bond orders are Wiberg–Mayer indices in similar orbitals.", "spin_orbit_coupling": "Its shift is that of self-consistent two-component PBE0, in a triple-zeta basis with spin–orbit core potentials on heavy atoms. A light degenerate radical has its first-order lowering instead, and a free F, Cl or Br atom has its hydride's shift plus that lowering (an atom's from the DFT code's built-in PBE atom)."}, "check_against_measurements": "This reaction counts as unchecked, as the check had too few cases like it. On 25 measured binding enthalpies of neutral ligands (mostly CO on transition metals, and amines and ethers on group 13), ωB97M-V is off by a mean of 13 kJ/mol (12%), and misses the marks that were set beforehand.", "check_of_the_search": "Of 139 random reactions that were searched again, with 2.5 times the effort and other random starts, 0 of 263 species and 2 of 32 saddles came out over 4 kJ/mol lower. The largest fall in a barrier was 41 kJ/mol (13%). The reaction enthalpies moved by a mean of 0.1 kJ/mol (0.04%). That leaves out 1 whose repeat hadn't ended.", "products_less_reactants": {"enthalpy_at_298_K_kJ_per_mol": {"ωB97M-V": 199.5, "PBE0-D3(BJ)": 226.5, "r²SCAN-D4": 241.3, "ωB97M(2)": 224.2, "CCSD(T)": 218.7}, "agreement": "The 5 values agree on its sign. They span 42 kJ/mol, or 21% of ωB97M-V's.", "its_parts_kJ_per_mol": {"ωB97M-V electronic energy": 207.3, "spin–orbit shift": -0.6, "PBE0-D3(BJ) zero-point energy": -9.8, "heating to 298 K": 2.7}, "PBE0-D3(BJ)_entropy_at_298_K_J_per_mol_K": 163, "ωB97M-V_Gibbs_energy_at_1_bar_kJ_per_mol": {"298 K": 151, "500 K": 117, "700 K": 83}, "D3(BJ)_dispersion's_part_of_PBE0's_value_kJ_per_mol": 7.6}, "the_broken_bond_in_PBE0-D3(BJ)": {"ligand": "CO", "distances_Å": {"Rh–C": 1.838}, "bond_order": 1.04, "relaxed_force_constant_N_per_m": 338, "ligand's_intrinsic_charge_e": -0.01, "ligand's_Bader_charge_e": -0.08, "electronic_energy_to_part_the_unrelaxed_fragments_kJ_per_mol": 242, "their_relaxation_afterwards_kJ_per_mol": {"the rest": -6, "the ligand": -1}}, "ceilings_on_the_rate": {"method": "A rough ceiling, as no path was searched: the equilibrium constant, times the rate at which the two products would rejoin if every collision of hard spheres 5 Å across did so, and at most kT/h. A barrier to rejoining, a change of spin or the need to line up makes the real rate lower, perhaps by powers of ten. It's the forward rate alone, in the high-pressure limit, so a small molecule at a reactor's pressure can be far slower, and a surface far faster. The rates aren't checked against measurements, and an error of 10 kJ/mol changes one 8-fold at 300 °C. The methods share their entropies, whose error can be tenfold too, and isn't in the spread.", "200 °C": {"log10_of_the_rate_per_s": {"ωB97M-V": -3.5, "PBE0-D3(BJ)": -6.5, "r²SCAN-D4": -8.1, "ωB97M(2)": -6.3, "CCSD(T)": -5.7}, "spread_across_methods_in_powers_of_ten": 4.6, "in_ωB97M-V": {"set_by": "the products' parting", "ΔH_kJ_per_mol": 199, "log10_of_the_prefactor_of_exp(−ΔH/RT)_per_s": 18.4}}, "300 °C": {"log10_of_the_rate_per_s": {"ωB97M-V": 0.3, "PBE0-D3(BJ)": -2.2, "r²SCAN-D4": -3.5, "ωB97M(2)": -2.0, "CCSD(T)": -1.4}, "spread_across_methods_in_powers_of_ten": 3.8, "in_ωB97M-V": {"set_by": "the products' parting", "ΔH_kJ_per_mol": 198, "log10_of_the_prefactor_of_exp(−ΔH/RT)_per_s": 18.3}}, "400 °C": {"log10_of_the_rate_per_s": {"ωB97M-V": 3.0, "PBE0-D3(BJ)": 0.9, "r²SCAN-D4": -0.3, "ωB97M(2)": 1.1, "CCSD(T)": 1.5}, "spread_across_methods_in_powers_of_ten": 3.2, "in_ωB97M-V": {"set_by": "the products' parting", "ΔH_kJ_per_mol": 197, "log10_of_the_prefactor_of_exp(−ΔH/RT)_per_s": 18.2}}}, "species": [{"species": "Rh(thd)(CO)2", "name": "dicarbonyl(2,2,6,6-tetramethyl-3,5-heptanedionato)rhodium", "formula": "C13H19O4Rh", "spin": "singlet", "spins_tried": ["singlet", "triplet"], "starts_relaxed": {"by the learned potential": 42, "by DFT, until clearly higher": 4}, "in_PBE0-D3(BJ)": {"bonds_to_the_centre": [{"ligand": "thd", "count": 1, "binds": "by 2 of its 2 possible donor atoms", "distances_Å": {"Rh–O": [2.017, 2.018]}, "sum_of_those_bonds'_orders": 0.64, "ligand's_intrinsic_charge_e": -0.5}, {"ligand": "CO", "count": 2, "distances_Å": {"Rh–C": 1.838}, "bond_order": 1.04, "relaxed_force_constant_N_per_m": 338, "ligand's_intrinsic_charge_e": -0.01}], "angles_degrees": {"C–Rh–C": [89], "C–Rh–O": [91, 180], "O–Rh–O": [89]}, "centre's_charge_e": {"intrinsic": 0.52, "Bader": 0.75}, "dipole_moment_D": 3.14, "highest_filled_level_eV": -6.8, "orbital_gap_eV": 5.41, "zero_point_energy_kJ_per_mol": 789.2, "entropy_at_298_K_J_per_mol_K": 606, "strongest_harmonic_infrared_bands_[cm⁻¹,km/mol]": [[1574, 508], [1630, 492], [2111, 857], [2175, 810], [3124, 196]], "atoms_Å": "Rh 0.000 0.000 0.000; C 0.873 -4.351 -1.585; C 0.103 -3.469 -2.572; C -0.922 -4.320 -3.310; C 1.078 -2.863 -3.585; C -0.512 -2.318 -1.779; O 0.343 -1.612 -1.164; C -1.891 -2.108 -1.765; C -2.543 -1.086 -1.074; C -4.063 -0.943 -1.126; C -4.376 0.444 -1.695; C -4.748 -2.002 -1.979; C -4.585 -1.036 0.311; O -1.974 -0.206 -0.360; H 1.371 -5.160 -2.123; H 0.200 -4.797 -0.849; H 1.626 -3.770 -1.054; H -1.484 -3.737 -4.043; H -1.629 -4.792 -2.625; H -0.405 -5.116 -3.849; H 1.834 -2.261 -3.083; H 0.554 -2.229 -4.304; H 1.578 -3.661 -4.139; H -2.500 -2.786 -2.333; H -4.014 0.538 -2.721; H -5.456 0.605 -1.701; H -3.910 1.224 -1.094; H -5.826 -1.830 -1.963; H -4.423 -1.959 -3.020; H -4.569 -3.009 -1.599; H -5.666 -0.886 0.320; H -4.374 -2.017 0.742; H -4.122 -0.277 0.941; C -0.316 1.468 1.060; O -0.520 2.376 1.714; C 1.800 0.184 0.325; O 2.915 0.291 0.520"}}, {"species": "Rh(thd)(CO)", "name": "carbonyl(2,2,6,6-tetramethyl-3,5-heptanedionato)rhodium", "formula": "C12H19O3Rh", "spin": "singlet", "spins_tried": ["singlet", "triplet"], "starts_relaxed": {"by the learned potential": 58, "by DFT, until clearly higher": 3}, "in_PBE0-D3(BJ)": {"bonds_to_the_centre": [{"ligand": "thd", "count": 1, "binds": "by 2 of its 2 possible donor atoms", "distances_Å": {"Rh–O": [1.964, 1.975]}, "sum_of_those_bonds'_orders": 0.93, "ligand's_intrinsic_charge_e": -0.41}, {"ligand": "CO", "count": 1, "distances_Å": {"Rh–C": 1.826}, "bond_order": 1.16, "relaxed_force_constant_N_per_m": 347, "ligand's_intrinsic_charge_e": -0.08}], "angles_degrees": {"C–Rh–O": [91, 176], "O–Rh–O": [93]}, "centre's_charge_e": {"intrinsic": 0.5, "Bader": 0.69}, "dipole_moment_D": 3.43, "highest_filled_level_eV": -6.04, "orbital_gap_eV": 3.73, "zero_point_energy_kJ_per_mol": 766.0, "entropy_at_298_K_J_per_mol_K": 571, "strongest_harmonic_infrared_bands_[cm⁻¹,km/mol]": [[1456, 172], [1562, 442], [1606, 288], [2098, 1083], [3124, 195]], "atoms_Å": "Rh 0.000 0.000 0.000; C 0.226 -4.251 -1.966; C 0.725 -4.183 -0.519; C 2.253 -4.080 -0.508; C 0.301 -5.445 0.218; C 0.173 -2.902 0.098; O 0.517 -1.839 -0.503; C -0.641 -2.930 1.232; C -1.197 -1.821 1.873; C -2.077 -1.987 3.114; C -2.262 -3.438 3.538; C -1.419 -1.209 4.257; C -3.446 -1.378 2.798; O -1.059 -0.602 1.540; H 0.530 -3.366 -2.523; H 0.643 -5.133 -2.457; H -0.863 -4.324 -2.002; H 2.587 -3.192 -1.044; H 2.684 -4.961 -0.989; H 2.635 -4.029 0.514; H 0.652 -5.451 1.252; H 0.734 -6.314 -0.282; H -0.783 -5.572 0.219; H -0.863 -3.894 1.651; H -2.749 -4.031 2.762; H -2.898 -3.470 4.425; H -1.313 -3.912 3.796; H -1.293 -0.161 3.992; H -0.438 -1.623 4.500; H -2.043 -1.271 5.151; H -3.348 -0.331 2.512; H -4.088 -1.441 3.679; H -3.934 -1.914 1.982; C -0.414 1.739 0.372; O -0.673 2.828 0.606"}}, {"species": "CO", "name": "carbon monoxide", "formula": "CO", "smiles": "[C-]#[O+]", "spin": "singlet"}], "run_times": ["search over shapes, conformers and spins, with the learned potential OrbMol-v2, 3 runs (2 to 37 atoms): 11 to 569 s each on 4 vCPUs (AMD EPYC, Intel Xeon).", "PBE0-D3(BJ) relaxations and vibrations, in the DFT code, 2 runs (35 to 37 atoms): 891 to 1,063 s each on 16 vCPUs (AMD EPYC).", "single points in four functionals, with PBE0's charges and bond orders, in the DFT code, 2 runs (35 to 37 atoms): 388 to 702 s each on 16 vCPUs (AMD EPYC).", "PBE0-D3(BJ) relaxations and vibrations, in the DFT code (2 atoms): 6 s on 4 vCPUs (AMD EPYC).", "single points in four functionals, with PBE0's charges and bond orders, in the DFT code (2 atoms): 9 s on 4 vCPUs (AMD EPYC).", "PBE0 single points without and with spin–orbit coupling, in the DFT code, 2 runs (35 to 37 atoms): 36 to 82 s each on 16 vCPUs (AMD EPYC).", "CCSD(T) in a triple-zeta basis, and MP2 in a quadruple-zeta one, in the DFT code, 2 runs (35 to 37 atoms): 133 to 243 s each on one H200.", "PBE0 single points without and with spin–orbit coupling, in the DFT code (2 atoms): 3 s on 4 vCPUs (AMD EPYC).", "CCSD(T) in a triple-zeta basis, and MP2 in a quadruple-zeta one, in the DFT code (2 atoms): 3 s on 4 vCPUs (AMD EPYC).", "PBE0-D3(BJ) single points of the two unrelaxed fragments, in the DFT code (35 atoms): 66 s on 16 vCPUs (AMD EPYC)."]}